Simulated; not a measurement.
{"property": "how strain changes a point defect's energies", "host": "C11b MoSi2", "formula": "MoSi2", "defect": "N on a site of Si", "symbol": "N_Si", "method": "Plane-wave PAW DFT, in a supercell of 108 sites with 6×6×4 k-points, Methfessel–Paxton smearing of 0.2 eV and the defect's own symmetry, at 0 K and without vibrations, dispersion or spin–orbit coupling. It started on that site and was rattled and relaxed, and no other site was searched. PBEsol relaxed the atoms to 0.005 eV/Å without strain, and to 0.01 at each strain of the series. r²SCAN and RPBE each moved the atoms again, without strain. Each method has its own lattice and elastic constants, and its cutoff's middle is 510 eV in PBEsol, 570 eV in r²SCAN and 510 eV in RPBE. Each relaxed cell was searched for lower electronic states of that symmetry. A strained one starts from the unstrained structure and magnetic order, so another form may come lower under strain. Dipoles come from the stress less the perfect supercell's, averaged over the defect's own symmetry.", "known_error": "On about 4×4×4 k-points the main method (PBEsol, or RPBE in Fe, Co and Ni) missed 63 measured volumes of solutes and vacancies in elemental metals by just over 25% of their mean size on average, with every clear sign right, which narrowly fails a mark that was set beforehand. It was worst in iron and for both vacancies that were checked, whose contractions came out about twice the measured ones. No compound was checked. The series' departures from straight lines depend on the k-mesh, and are unsure.", "definitions": "Strain and stress are positive in tension. The conventional cell's a lies along x and its b in the plane of x and y, and tensors are listed as xx, yy, zz, yz, xz and xy. The elastic dipole is minus the formation energy's slope in the strain, with the atoms' chemical potentials fixed. The relaxation volume is that energy's slope in the pressure, where 1 Å³ is 6.24 meV/GPa. It's the crystal's change of volume at a fixed number of sites. An atom's listed neighbours are only its nearest, and may leave out bonds that are over about a tenth longer. Under biaxial strain the crystal is a film on the named plane with a free face, and under uniaxial stress a bar along the named direction with free sides, both by linear elasticity.", "notes": ["In this host the slopes under biaxial strain or uniaxial stress may depend on the k-mesh. In three of eight repeats on a finer k-mesh in non-cubic metals, a single defect's slope under biaxial strain or uniaxial stress moved by 12 to 17%, while its volume held."], "host_crystal": {"space_group": "I4/mmm", "a_b_c_Å": {"PBEsol": [3.19, 3.19, 7.82], "r²SCAN": [3.202, 3.202, 7.818], "RPBE": [3.231, 3.231, 7.904]}, "volume_per_atom_Å3": {"PBEsol": 13.27, "r²SCAN": 13.36, "RPBE": 13.75}, "bulk_modulus_GPa": {"PBEsol": 219, "r²SCAN": 218, "RPBE": 198}, "elastic_constants_in_PBEsol_GPa": {"C11": 416, "C12": 121, "C13": 95, "C33": 523, "C44": 206, "C66": 201}}, "structure_in_PBEsol": {"point_group_within_0.04_Å": "4mm", "in_words": "One N has 1 Si at 1.79 Å and 4 Mo at 2.25 Å, and lies 0.95 Å from a site of Si, which in the perfect crystal has 10 neighbours at a mean 2.61 Å.", "nearest_atoms_Å": ["N 0.00 0.00 0.00", "Si 0.00 0.00 1.79", "Mo -1.57 1.57 0.34", "Mo 1.57 -1.57 0.34", "Mo 1.57 1.57 0.34", "Mo -1.57 -1.57 0.34"]}, "Bader_charges_and_volumes_in_PBEsol": "N -1.64 e and 11.0 Å³; the perfect host's Mo +0.04 e and 14.6 Å³; the perfect host's Si -0.02 e and 12.6 Å³", "elastic_dipole_eV": {"PBEsol": [-9.9, -9.9, 11.7, 0.0, 0.0, 0.0], "r²SCAN": [-9.3, -9.3, 14.0, 0.0, 0.0, 0.0], "RPBE": [-8.7, -8.7, 12.2, 0.0, 0.0, 0.0]}, "relaxation_volume_Å3": {"PBEsol": -2.7, "r²SCAN": -2.0, "RPBE": -2.1}, "slopes_of_the_formation_energy": {"meV_per_%_of_biaxial_strain": {"(0 0 1)": {"PBEsol": 241, "r²SCAN": 234, "RPBE": 216}}, "meV_per_%_of_strain_under_uniaxial_stress": {"[1 0 0]": {"PBEsol": 89, "r²SCAN": 89, "RPBE": 81}}}, "agreement_of_the_methods": "Each of the defect's volumes and slopes has 3 methods. Of the 3 that aren't close to zero, they agree on every sign, and their range is a median 10% of the largest size.", "series_in_PBEsol": {"hydrostatic_pressure": {"volume_change_%": [-1.5, 0.0, 1.5], "pressure_GPa": [3.39, 0.0, -3.16], "defect": {"change_in_formation_energy_meV": [-58, 0, 52], "mean_distance_from_N_to_its_1_nearest_Si_Å": [1.799, 1.79, 1.781]}}, "biaxial_strain_on_(0 0 1)": {"strain_%": [-2.0, -1.0, 0.0, 1.0, 2.0], "stress_GPa": [-10.84, -5.22, 0.0, 4.82, 9.27], "volume_change_per_unit_strain": 1.64, "defect": {"change_in_formation_energy_meV": [-512, -249, 0, 230, 434], "mean_distance_from_N_to_its_1_nearest_Si_Å": [1.797, 1.793, 1.79, 1.794, 1.807]}}, "uniaxial_stress_along_[1 0 0]": {"strain_%": [-1.0, 0.0, 1.0], "stress_GPa": [-3.78, 0.0, 3.66], "volume_change_per_unit_strain": 0.61, "defect": {"change_in_formation_energy_meV": [-95, 0, 83], "mean_distance_from_N_to_its_1_nearest_Si_Å": [1.791, 1.79, 1.788]}}}, "run_times": ["PBEsol relaxation, in the DFT code (108 atoms): 43 s on 32 vCPUs (Intel Xeon).", "PBEsol relaxation and search for lower states of the perfect supercell, in the DFT code (108 atoms): 85 s on 32 vCPUs (AMD EPYC).", "PBEsol relaxation and search for lower states, in the DFT code (108 atoms): 212 s on 32 vCPUs (AMD EPYC).", "PBEsol relaxations and searches for lower states under strain of the perfect supercell, in the DFT code, 3 runs (108 atoms): 225 to 593 s each on 32 vCPUs (AMD EPYC, Intel Xeon).", "PBEsol relaxations and searches for lower states under strain, in the DFT code, 3 runs (108 atoms): 478 to 999 s each on 32 vCPUs (AMD EPYC, Intel Xeon).", "r²SCAN relaxation and search for lower states of the perfect supercell, in the DFT code (108 atoms): 177 s on 32 vCPUs (AMD EPYC).", "r²SCAN relaxation and search for lower states, in the DFT code (108 atoms): 696 s on 32 vCPUs (Intel Xeon).", "RPBE relaxation and search for lower states of the perfect supercell, in the DFT code (108 atoms): 120 s on 32 vCPUs (Intel Xeon).", "RPBE relaxation and search for lower states, in the DFT code (108 atoms): 317 s on 32 vCPUs (Intel Xeon)."]}